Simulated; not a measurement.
{"formula": "MnSnGeCl6", "space_group": "P-31c", "property": "magnetocrystalline anisotropy and orbital moments", "method": {"name": "r²SCAN with spin–orbit coupling, in the projected form, by second variation", "program": "dft", "known_error": "On insulators with first-row d³ or high-spin d⁵ ions in our tests, it missed the measured anisotropy by up to 0.35 meV per magnetic atom. On eight of those in the DFT code, second variation missed by up to 0.13 meV, which was half of that crystal's measured value, and gave the wrong sign for one with a tiny anisotropy. r²SCAN has no unique form for spins that can tilt. On 60 random magnets with small cells, in the DFT code but with older PAW data and coarser k-meshes, the spin–orbit part in its multicollinear form, which we trust less, differed from the projected form's by a median of 21%, and had the other sign for 6. In the projected form, second variation came within 10% of self-consistent runs for 56 of the 58 of those that had both."}, "notes": ["These values belong to the calculated collinear order, which may well not be the real one, and another order would have others.", "Spin–orbit coupling is added to the collinear state by second variation. In r²SCAN the spin moments within atomic spheres are Mn ±4.44 μB. This calculation leaves out the U, so its moments and gap differ from the ground state's. Without spin–orbit coupling, and on a rough k-mesh, the gap is about 2.7 eV.", "The anisotropy is for 0 K, and includes the dipolar energy. We haven't tested the orbital moments against measurements.", "The remaining notes are on the crystal's structure and ground state.", "In our tests on five chlorides and bromides, the gap in r²SCAN with a U was up to 1.5 eV too narrow.", "With spin–orbit coupling a gap in r²SCAN+U+rVV10 is usually too narrow, so it needn't be nearer the real one than the gap without.", "r²SCAN+U+rVV10 can choose the wrong magnetic order, or give one to a crystal that really has none."], "caution": "Some of these results are doubtful; see the notes after them.", "values": {"anisotropy_constant_MJ_per_m3": -0.035, "anisotropy_energy_meV_per_magnetic_atom": -0.05, "easy_plane_at_right_angles_to": "c", "direction_is_clear_of_the_known_error": false, "orbital_moments_μB": {"spins along c": {"Mn": 0.005}, "spins along [1 −1 0]": {"Mn": 0.005}}}, "structure": {"cell": {"a": 6.631, "c": 12.212}, "sites": [["Mn", "2c", "1/3", "2/3", 0.25], ["Sn", "2b", 0, 0, 0], ["Ge", "2d", "2/3", "1/3", 0.25], ["Cl", "12i", 0.0133, 0.3613, 0.1302]], "relaxed_in": "r²SCAN+U+rVV10 (U = 1.7 eV on Mn)", "starting_structure": "a calculated one from the Alexandria database"}, "ground_state": {"method": "r²SCAN+U+rVV10", "program": "dft", "energy_above_hull_meV_per_atom": 52, "magnetic_order": "antiferromagnetic"}, "notes_on_the_results": {"notes": ["In the calculated order, spins are parallel out to 6.63 Å, and opposed in all of the Mn–Mn pairs at 7.21 Å and in all at 9.79 Å. The real crystal's pattern can be another.", "The spins come out lying in the plane at right angles to c. Along c they cost 0.050 meV per magnetic atom more, so K = −0.0346 MJ/m³. In our tests on insulators semilocal functionals have missed by as much as this K, so which direction is easiest is in some doubt.", "In meV per magnetic atom, the energy along [1 −1 0] less that along c is made of −0.0145 from spin–orbit coupling in second variation and −0.0357 from the dipolar fields between the atoms (without a sample's shape). Half the change in each element's spin–orbit energy is Mn −0.0045, Sn −0.0083, Ge +0.0008, Cl −0.0025. That splits what two elements cause together equally between them, and would add up to the first part if second order were exact.", "Orbital moments are means over a site's atoms, projected on orthogonalised (Löwdin) atomic orbitals, in second variation, and positive where parallel to the atom's spin.", "The dipolar part is summed over the spin density of the run without spin–orbit coupling. It leaves out each atom's field on itself, taking an atom to be all the points that lie nearest to it.", "In its projected form, r²SCAN sees the spin density only along the direction that is being tested, so a tilt of the spins away from that direction has no exchange field.", "The finest k-mesh has 256 points, with a smearing of 0.05 eV. The directions are compared by their free energies at that smearing. The PAW data and the cutoff, of 528 eV, are the defaults of the DFT code."]}, "run_times": {"this_property": ["r²SCAN single point (18 atoms, 32 k-points, spin-polarised): 24 s on 4 vCPUs (Intel Xeon).", "NumPy and SciPy, dipolar sum over the spin density: 26 s on 4 vCPUs (Intel Xeon).", "r²SCAN single point with force-theorem magnetic anisotropy, continued from the converged state, 2 runs (18 atoms, 32 k-points, spin-polarised): 71 s and 2.9 min (256-point k-mesh for the non-self-consistent bands) on 4 vCPUs (Intel Xeon).", "Together these used 20 vCPU-minutes."]}}